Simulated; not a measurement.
{"material": "amorphous Ti₀.₈Ta₀.₂O₂.₁ on InSb", "family": "amorphous insulators on silicon, germanium and other cubic channels", "design": {"channel": "InSb", "host": "Ti", "guest": "Ta", "share": 0.2, "nitrogen": 0}, "what": "one cell of amorphous Ti₀.₈Ta₀.₂O₂.₁", "formula": "Ta6Ti24O63", "method": "Quenched from the melt with the learned potential PET-MAD, which also gave the vibrations, and relaxed with its cell in r²SCAN (our DFT code). The gap with vibrations is from one snapshot, so its difference from the gap at rest is noisy. A gap is at Γ. It passes over one filled level for every 20 anions, and up to as many empty ones that are spread over fewer than ten atoms. The number of empty levels that are passed over is 1 in r²SCAN, 1 in HSE06, and in dielectric-dependent PBE0 1 at rest and 3 in the snapshot. So those four gaps may not all end on the same level. With 1 empty level passed over in each, and the same filled ones, the gaps would be 3.52, 4.71, 5.31 and 5.04 eV. Our DFT code is version 0.2.0, and VASP is version 6.6.1, in our patched build r10. PET-MAD gives forces in two ways, as the gradient of its energy and by a quicker direct prediction, which needn't agree with it. This cell was quenched with the gradient, and the glasses in the method's own check against measurements with the direct forces. The optical permittivity is from r²SCAN in VASP.", "check_against_measurements": {"summary": "This method failed its check, against internal photoemission from one group on 12 channels and photoemission from seven groups on silicon. Between channels, a change in the insulator's conduction edge over the channel's valence edge was 0.68 eV off (root mean square), where 0.5 was allowed and predicting no change gives 0.70. A change of insulator was 0.69 eV off for electrons, against 0.64, and 0.87 for holes, against 0.92. Without silica, both were about twice as far off as predicting no change. Against internal photoemission, the conduction edges of insulators other than silica lay 0.5 eV too low on silicon, on average, and 0.5 eV too high on germanium. Barriers for holes were 0.7 eV too high on average, and Al₂O₃'s and HfO₂'s on silicon 0.9 to 2.3 eV too high. Nine of the alloy channels weren't compared, SiGe among them. The channel's gap, which the barrier for electrons subtracts, is unchecked, as are the density, the permittivity and the bonds.", "properties": {}}, "caveats": ["By our own rule, a cell is partly crystallised if its cations' strongest Bragg peak is over half a perfect crystal's. Glassy ones have 0.15 to 0.4 of it, and some lie between.", "The hybrid's gaps of these glasses can miss those of real films by about 2 eV either way. Silica's is 9.9 eV against a measured 8.9 (Afanas'ev and Stesmans, 2000)."], "quench_ps": 13.8, "partly_crystallised": false, "density_g_cm3": 3.97, "optical_permittivity_zz": 4.308, "gap_ev": {"r2scan": 3.525, "hse06": 4.713, "dielectric_dependent_pbe0": 5.305, "dielectric_dependent_pbe0_with_vibrations": 5.18}, "cations": {"Ta": {"anions_around": 5.667, "median_bond_angstrom": 1.963}, "Ti": {"anions_around": 5.125, "median_bond_angstrom": 1.889}}, "largest_force_left_ev_angstrom": 0.051, "structure_from_learned_potential": {"lattice_angstrom": [[11.119, 0.0, 0.0], [0.0, 11.119, 0.0], [0.0, 0.0, 11.119]], "sites_fractional": [["O", 0.6542, 0.1017, 0.961], ["O", 0.0123, 0.5064, 0.9994], ["O", 0.3774, 0.9936, 0.7666], ["Ti", 0.4029, 0.838, 0.1053], ["Ti", 0.5938, 0.5526, 0.6025], ["Ti", 0.1345, 0.7986, 0.2568], ["O", 0.295, 0.1531, 0.5937], ["O", 0.6744, 0.857, 0.7935], ["Ti", 0.3937, 0.8184, 0.8244], ["O", 0.8984, 0.2266, 0.2678], ["O", 0.0663, 0.0843, 0.5987], ["Ti", 0.036, 0.314, 0.2988], ["Ti", 0.7406, 0.0033, 0.8626], ["Ti", 0.6264, 0.2237, 0.0717], ["O", 0.2938, 0.474, 0.3459], ["O", 0.9738, 0.243, 0.9782], ["O", 0.2406, 0.7089, 0.3579], ["Ti", 0.6156, 0.807, 0.6374], ["O", 0.5058, 0.5429, 0.4533], ["O", 0.6952, 0.7621, 0.2837], ["Ta", 0.2972, 0.074, 0.9059], ["O", 0.0737, 0.043, 0.122], ["O", 0.627, 0.3515, 0.8434], ["O", 0.3705, 0.1171, 0.2864], ["O", 0.6804, 0.9345, 0.5651], ["O", 0.7256, 0.3529, 0.0837], ["O", 0.3844, 0.2174, 0.8553], ["Ta", 0.5081, 0.1596, 0.3599], ["O", 0.4608, 0.3041, 0.4249], ["O", 0.3149, 0.6134, 0.5742], ["O", 0.8869, 0.9922, 0.9311], ["O", 0.9738, 0.7703, 0.1726], ["O", 0.7354, 0.8055, 0.0155], ["O", 0.0059, 0.469, 0.2512], ["O", 0.8059, 0.9759, 0.2053], ["Ti", 0.3748, 0.4386, 0.479], ["Ti", 0.6643, 0.095, 0.5918], ["Ta", 0.2919, 0.5268, 0.7295], ["O", 0.5472, 0.1866, 0.6694], ["O", 0.1355, 0.0711, 0.8718], ["O", 0.4608, 0.7835, 0.4133], ["Ti", 0.4957, 0.3077, 0.7625], ["O", 0.6302, 0.1598, 0.2303], ["Ti", 0.3243, 0.7591, 0.4905], ["Ti", 0.6916, 0.5105, 0.1234], ["O", 0.1428, 0.5008, 0.7915], ["O", 0.5782, 0.6525, 0.7363], ["O", 0.2559, 0.9087, 0.5347], ["O", 0.4521, 0.8347, 0.646], ["O", 0.1612, 0.2565, 0.2152], ["O", 0.7771, 0.6021, 0.8514], ["Ti", 0.0102, 0.086, 0.9822], ["Ta", 0.0485, 0.3748, 0.892], ["O", 0.8947, 0.0356, 0.424], ["O", 0.4956, 0.0476, 0.4913], ["O", 0.4305, 0.6906, 0.2042], ["O", 0.6542, 0.6906, 0.5189], ["O", 0.8249, 0.6098, 0.1395], ["O", 0.6058, 0.5829, 0.0078], ["O", 0.6126, 0.535, 0.259], ["O", 0.3073, 0.1142, 0.0652], ["Ta", 0.143, 0.2363, 0.5966], ["O", 0.3134, 0.9019, 0.9537], ["O", 0.1412, 0.0752, 0.3606], ["Ti", 0.0498, 0.9937, 0.4587], ["O", 0.157, 0.6492, 0.1616], ["O", 0.2507, 0.8954, 0.1962], ["O", 0.0942, 0.2795, 0.7462], ["O", 0.4668, 0.4396, 0.6505], ["O", 0.4922, 0.7744, 0.9435], ["O", 0.3287, 0.4861, 0.098], ["Ti", 0.2119, 0.0982, 0.2085], ["O", 0.1952, 0.3219, 0.9684], ["Ti", 0.3485, 0.3637, 0.9969], ["O", 0.2548, 0.3925, 0.5987], ["Ti", 0.9944, 0.5839, 0.138], ["O", 0.6929, 0.1633, 0.444], ["O", 0.7616, 0.0901, 0.7267], ["O", 0.8972, 0.3855, 0.8046], ["O", 0.0642, 0.3052, 0.4612], ["Ti", 0.3686, 0.0095, 0.5977], ["Ti", 0.8023, 0.1075, 0.3156], ["Ti", 0.6548, 0.7003, 0.9026], ["Ti", 0.7561, 0.4504, 0.7943], ["O", 0.4827, 0.2898, 0.0682], ["Ta", 0.8047, 0.8128, 0.167], ["O", 0.3839, 0.4463, 0.8542], ["O", 0.3031, 0.6881, 0.7953], ["O", 0.721, 0.4607, 0.6331], ["O", 0.5047, 0.9318, 0.1492], ["Ti", 0.3017, 0.5863, 0.2239], ["O", 0.0525, 0.8429, 0.3913], ["Ti", 0.5699, 0.6734, 0.3479]]}, "structure_after_r2scan": {"lattice_angstrom": [[11.707, 0.112, 0.386], [0.112, 10.611, -0.201], [0.386, -0.201, 10.935]], "sites_fractional": [["O", 0.6533, 0.0819, 0.9714], ["O", 0.0348, 0.4956, 0.0082], ["O", 0.3242, 0.9794, 0.7617], ["Ti", 0.3794, 0.8739, 0.1061], ["Ti", 0.607, 0.5273, 0.6366], ["Ti", 0.1253, 0.8087, 0.2672], ["O", 0.3074, 0.1465, 0.5929], ["O", 0.7074, 0.84, 0.8012], ["Ti", 0.3922, 0.831, 0.8268], ["O", 0.8651, 0.2636, 0.2857], ["O", 0.0906, 0.0892, 0.5485], ["Ti", 0.0173, 0.3178, 0.2989], ["Ti", 0.7531, 0.9959, 0.8654], ["Ti", 0.6216, 0.2324, 0.0532], ["O", 0.3575, 0.5262, 0.3537], ["O", 0.9699, 0.2376, 0.958], ["O", 0.2299, 0.7191, 0.3589], ["Ti", 0.6374, 0.8016, 0.6592], ["O", 0.5606, 0.5037, 0.4729], ["O", 0.7297, 0.7633, 0.3079], ["Ta", 0.2524, 0.0836, 0.9031], ["O", 0.1194, 0.0516, 0.0455], ["O", 0.6164, 0.2991, 0.8573], ["O", 0.3033, 0.1389, 0.3049], ["O", 0.6809, 0.9263, 0.5571], ["O", 0.7294, 0.3631, 0.0356], ["O", 0.3929, 0.1819, 0.86], ["Ta", 0.4669, 0.1265, 0.3084], ["O", 0.4494, 0.29, 0.3929], ["O", 0.3611, 0.6103, 0.585], ["O", 0.8867, 0.971, 0.934], ["O", 0.9749, 0.7858, 0.1777], ["O", 0.7217, 0.818, 0.036], ["O", 0.9872, 0.4855, 0.2684], ["O", 0.806, 0.9946, 0.2253], ["Ti", 0.4132, 0.4333, 0.4755], ["Ti", 0.703, 0.09, 0.5831], ["Ta", 0.3142, 0.5145, 0.7395], ["O", 0.5435, 0.1311, 0.662], ["O", 0.116, 0.0613, 0.8167], ["O", 0.4963, 0.7345, 0.3908], ["Ti", 0.4984, 0.267, 0.7658], ["O", 0.6221, 0.1737, 0.22], ["Ti", 0.3504, 0.7241, 0.4627], ["Ti", 0.7074, 0.5279, 0.1049], ["O", 0.165, 0.4972, 0.7957], ["O", 0.5771, 0.6514, 0.7613], ["O", 0.3239, 0.8784, 0.5307], ["O", 0.4915, 0.8646, 0.6836], ["O", 0.128, 0.2815, 0.1833], ["O", 0.7378, 0.5702, 0.9049], ["Ti", 0.0079, 0.0755, 0.9421], ["Ta", 0.0552, 0.3728, 0.8772], ["O", 0.8468, 0.0742, 0.4653], ["O", 0.4834, 0.0301, 0.4388], ["O", 0.3803, 0.7126, 0.1551], ["O", 0.6831, 0.6673, 0.5474], ["O", 0.8378, 0.622, 0.1211], ["O", 0.5828, 0.6196, 0.0618], ["O", 0.6641, 0.5218, 0.2633], ["O", 0.3044, 0.1529, 0.0668], ["Ta", 0.1686, 0.2464, 0.5697], ["O", 0.3009, 0.9158, 0.9661], ["O", 0.0511, 0.1031, 0.3021], ["Ti", 0.9995, 0.027, 0.4386], ["O", 0.1463, 0.6511, 0.1716], ["O", 0.2285, 0.9192, 0.2019], ["O", 0.0859, 0.2912, 0.7094], ["O", 0.4776, 0.4137, 0.662], ["O", 0.4922, 0.8185, 0.9526], ["O", 0.2956, 0.4543, 0.111], ["Ti", 0.19, 0.1198, 0.1964], ["O", 0.1947, 0.2747, 0.921], ["Ti", 0.3364, 0.3245, 0.008], ["O", 0.2776, 0.3937, 0.5886], ["Ti", 0.9959, 0.5901, 0.1448], ["O", 0.6681, 0.1906, 0.4552], ["O", 0.7733, 0.094, 0.7337], ["O", 0.9066, 0.4063, 0.8176], ["O", 0.0923, 0.322, 0.4415], ["Ti", 0.4006, 0.011, 0.5981], ["Ti", 0.7652, 0.1468, 0.3222], ["Ti", 0.6311, 0.7145, 0.9365], ["Ti", 0.7552, 0.412, 0.8443], ["O", 0.4808, 0.294, 0.0723], ["Ta", 0.8114, 0.8247, 0.1746], ["O", 0.3792, 0.4198, 0.8651], ["O", 0.3241, 0.6824, 0.8119], ["O", 0.7186, 0.4306, 0.6815], ["O", 0.4632, 0.9843, 0.1836], ["Ti", 0.2924, 0.5911, 0.2173], ["O", 0.0356, 0.863, 0.4011], ["Ti", 0.6285, 0.646, 0.3838]]}, "run_times": ["r²SCAN and HSE06 on the channel's crystal in our DFT code (8 atoms): 59 s on 16 vCPUs (AMD EPYC).", "melt and quench of the insulator on the channel with PET-MAD, 10 runs (286 atoms): 699 to 1,769 s each on 16 vCPUs (AMD EPYC, Intel Xeon).", "r²SCAN relaxation of the stack in our DFT code, 10 runs (286 atoms): 529 to 2,100 s each on 16 vCPUs (AMD EPYC, Intel Xeon).", "melt, quench and vibrations of the glass with PET-MAD, on its energy's gradient, 6 runs (93 atoms): 1,934 to 2,154 s each on 4 vCPUs (Intel Xeon).", "r²SCAN relaxation of the glass in our DFT code, 6 runs (93 atoms): 143 to 444 s each on 16 vCPUs (AMD EPYC, Intel Xeon).", "levels of the glass in our DFT code, once with HSE06 and twice with dielectric-dependent PBE0, 6 runs (93 atoms): 207 to 388 s each on 16 vCPUs (AMD EPYC, Intel Xeon)."]}